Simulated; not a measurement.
{"formula": "ZrNiSn", "space_group": "F-43m", "property": "infrared spectrum", "method": {"name": "r²SCAN, from the harmonic vibrations at Γ and the Born charges", "program": "dft", "known_error": "In our tests of r²SCAN on 200 measured infrared and Raman lines of 41 crystals, half of the frequencies were within 1.6% and nine in ten within 7%, soft ones worst, but no intensity was compared with a measurement."}, "notes": ["By symmetry, the optical modes are 2T2, seen in both Raman and infrared spectra.", "The lines are at their harmonic, transverse frequencies. Stability away from Γ wasn't calculated. Intensities are areas, averaged over directions and for a mole of the formula as it's written. A relative one has the largest as 100. Only the main shares of the kinetic energy are given.", "The values leave out spin–orbit coupling.", "The remaining notes are on the crystal's structure and ground state.", "In an intermetallic compound, boride, carbide or silicide of a transition metal, the gap in r²SCAN can be too wide as well as too narrow."], "caution": "The crystal's structure or ground state is in some doubt; see the notes after the results.", "values": {"infrared_active_lines": 2, "strongest_line_cm-1": 226, "its_intensity_km_per_mol": 933, "total_intensity_km_per_mol": 940, "highest_polar_longitudinal_frequency_cm-1": 256, "lines": [{"frequency_cm-1": 197, "symmetry": "T2", "relative_intensity": 0, "raman_active": true, "kinetic_energy": "Sn 55%, Zr 35%"}, {"frequency_cm-1": 226, "symmetry": "T2", "relative_intensity": 100, "raman_active": true, "kinetic_energy": "Ni 68%, Zr 31%"}]}, "structure": {"cell": {"a": 6.114}, "sites": [["Zr", "4a", 0, 0, 0], ["Ni", "4c", 0.25, 0.25, 0.25], ["Sn", "4b", 0.5, 0.5, 0.5]], "relaxed_in": "r²SCAN", "starting_structure": "a calculated one from the Materials Project"}, "ground_state": {"method": "r²SCAN", "program": "dft", "energy_above_hull_meV_per_atom": 0, "magnetic_order": "none"}, "notes_on_the_results": {"notes": ["The Born charges, as means over directions and each element's atoms, are 2.71 for Zr, −3.70 for Ni and 0.98 for Sn. A flat surface's strongest phonon polariton, at which the permittivity is −1, lies at 255 cm⁻¹.", "The remaining notes are on the crystal's structure and ground state.", "Learned potentials relaxed some other structures of this formula and put them higher, and DFT didn't calculate them, so one may still be lower."]}, "run_times": {"this_property": ["r²SCAN DFPT Γ-point phonons, permittivity and Born charges with their ground state (3 atoms, 7×7×7 k-mesh, further k-points of its own for the field's response): 17 s on 4 vCPUs (Intel Xeon Platinum 8488C)."]}}